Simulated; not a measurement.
{"formula": "Be4TeO7", "space_group": "F-43m", "property": "infrared spectrum", "method": {"name": "r²SCAN, from the harmonic vibrations at Γ and the Born charges", "program": "dft", "known_error": "In our tests of r²SCAN on 200 measured infrared and Raman lines of 41 crystals, half of the frequencies were within 1.6% and nine in ten within 7%, soft ones worst, but no intensity was compared with a measurement."}, "notes": ["By symmetry, the optical modes are 2A1 + 2E, seen in Raman spectra alone; 6T2, seen in both Raman and infrared spectra; and 3T1, seen in neither.", "Only a few kinds of bond are examined in naming a mode's motion, so it may also stretch others.", "The lines are at their harmonic, transverse frequencies. Stability away from Γ wasn't calculated. Intensities are areas, averaged over directions and for a mole of the formula as it's written. A relative one has the largest as 100, and is null where symmetry forbids the line. Only the main shares of the kinetic energy are given.", "The values leave out spin–orbit coupling.", "The remaining notes are on the crystal's structure and ground state.", "The gap in r²SCAN is typically 20 to 30% too narrow, by our tests."], "caution": "Some of these results are doubtful; see the notes after them.", "structure": {"cell": {"a": 7.581}, "sites": [["Be", "16e", 0.373, 0.373, 0.373], ["Te", "4a", 0, 0, 0], ["O", "4c", 0.25, 0.25, 0.25], ["O", "24f", 0.2533, 0, 0]], "relaxed_in": "r²SCAN", "starting_structure": "a measured one from the Crystallography Open Database"}, "values": {"infrared_active_lines": 6, "strongest_line_cm-1": 730, "its_intensity_km_per_mol": 3598, "total_intensity_km_per_mol": 10485, "highest_polar_longitudinal_frequency_cm-1": 1022, "lines": [{"frequency_cm-1": 178, "symmetry": "T1", "relative_intensity": null, "raman_active": false, "kinetic_energy": "O 95%"}, {"frequency_cm-1": 321, "symmetry": "T2", "relative_intensity": 10, "raman_active": true, "kinetic_energy": "O 43%, Te 36%, Be 21%"}, {"frequency_cm-1": 396, "symmetry": "T2", "relative_intensity": 23, "raman_active": true, "kinetic_energy": "O 90%"}, {"frequency_cm-1": 396, "symmetry": "T1", "relative_intensity": null, "raman_active": false, "kinetic_energy": "O 59%, Be 41%"}, {"frequency_cm-1": 579, "symmetry": "E", "relative_intensity": null, "raman_active": true, "kinetic_energy": "O 87%"}, {"frequency_cm-1": 669, "symmetry": "T1", "relative_intensity": null, "raman_active": false, "kinetic_energy": "Be 53%, O 47%", "motion": "stretches Be–O"}, {"frequency_cm-1": 673, "symmetry": "T2", "relative_intensity": 41, "raman_active": true, "kinetic_energy": "O 91%"}, {"frequency_cm-1": 730, "symmetry": "T2", "relative_intensity": 100, "raman_active": true, "kinetic_energy": "Be 68%, O 29%", "motion": "stretches Be–O"}, {"frequency_cm-1": 747, "symmetry": "E", "relative_intensity": null, "raman_active": true, "kinetic_energy": "Be 87%", "motion": "stretches Be–O"}, {"frequency_cm-1": 764, "symmetry": "T2", "relative_intensity": 99, "raman_active": true, "kinetic_energy": "O 80%, Be 20%"}, {"frequency_cm-1": 808, "symmetry": "T2", "relative_intensity": 20, "raman_active": true, "kinetic_energy": "Be 74%, O 26%", "motion": "stretches Be–O"}, {"frequency_cm-1": 814, "symmetry": "A1", "relative_intensity": null, "raman_active": true, "kinetic_energy": "O 100%"}, {"frequency_cm-1": 986, "symmetry": "A1", "relative_intensity": null, "raman_active": true, "kinetic_energy": "Be 100%", "motion": "stretches Be–O"}]}, "ground_state": {"method": "r²SCAN", "program": "dft", "energy_above_hull_meV_per_atom": 0, "magnetic_order": "none"}, "notes_on_the_results": {"notes": ["The second strongest line, at 764 cm⁻¹, is 99% as strong as the strongest, so a small error could make them change places.", "The Born charges, as means over directions and each element's atoms, are 1.98 for Be, 4.96 for Te and −1.84 for O. A line's dipole needn't follow from the mean Born charges, since their principal values run from −2.53 to −1.06 for O. A flat surface's strongest phonon polariton, at which the permittivity is −1, lies at 962 cm⁻¹, and most of its motion is that of lines of higher frequency than the one at 730 cm⁻¹."]}, "run_times": {"this_property": ["r²SCAN DFPT Γ-point phonons, permittivity and Born charges with their ground state (12 atoms, 5×5×5 k-mesh, further k-points of its own for the field's response): 17 s on 16 vCPUs (AMD EPYC)."]}}